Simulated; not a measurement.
{"formula": "Sr2PdPt4Sb3", "space_group": "P-4m2", "property": "electric field gradients and quadrupole couplings", "method": {"name": "r²SCAN", "program": "our DFT code", "known_error": "These runs use's own PAW data, which differ from the ground state's."}, "notes": ["The gradients are for atoms at rest. Vzz is the tensor's principal value of largest size. A coupling is the size of eQVzz/h, for the isotope's tabulated quadrupole moment Q (Stone, IAEA, INDC(NDS)-0833, 2021). A site's number counts its element's sites in the structure's order.", "Spin–orbit coupling is left out, which can move the gradients at and beside Pt and Sb. In our tests it moved some heavy elements' by next to nothing, and Bi's in Bi₂Se₃ by over half."], "caution": "Some of these results are doubtful; see the notes after them.", "structure": {"cell": {"a": 4.588, "c": 10.632}, "sites": [["Sr", "2g", 0, 0.5, 0.2425], ["Pd", "1a", 0, 0, 0], ["Pt", "1c", 0.5, 0.5, 0.5], ["Pt", "1d", 0, 0, 0.5], ["Pt", "2g", 0, 0.5, 0.8704], ["Sb", "1b", 0.5, 0.5, 0], ["Sb", "2g", 0, 0.5, 0.629]], "relaxed_in": "r²SCAN", "starting_structure": "a calculated one from the Alexandria database"}, "values": {"sites": {"Sr": {"Vzz_1e21_V_per_m2": -0.54, "asymmetry": 0.19, "isotope": "87Sr", "quadrupole_coupling_size_MHz": 3.95, "highest_NQR_line_MHz": 0.656}, "Pd": {"Vzz_1e21_V_per_m2": 0.54, "asymmetry": 0.0, "isotope": "105Pd", "quadrupole_coupling_size_MHz": 8.68, "highest_NQR_line_MHz": 2.61}, "Pt1": {"Vzz_1e21_V_per_m2": 2.5, "asymmetry": 0.0, "Vzz_axis": "along c"}, "Pt2": {"Vzz_1e21_V_per_m2": 3.27, "asymmetry": 0.0, "Vzz_axis": "along c"}, "Pt3": {"Vzz_1e21_V_per_m2": 7.06, "asymmetry": 0.42, "Vzz_axis": "at right angles to c"}, "Sb1": {"Vzz_1e21_V_per_m2": -3.22, "asymmetry": 0.0, "isotope": "121Sb", "quadrupole_coupling_size_MHz": 42.2, "highest_NQR_line_MHz": 12.7}, "Sb2": {"Vzz_1e21_V_per_m2": -3.61, "asymmetry": 0.46, "isotope": "121Sb", "quadrupole_coupling_size_MHz": 47.4, "highest_NQR_line_MHz": 13.7}}}, "ground_state": {"method": "r²SCAN", "program": "our DFT code", "energy_above_hull_meV_per_atom": 24, "magnetic_order": "none"}, "notes_on_the_results": {"notes": ["At Pt1, a coarser mesh of k-points changes the gradient by 15%.", "By Löwdin's projections in our DFT code, Pt1's d orbitals hold 9.14 electrons, and dxy + dx²−y² − (dxz + dyz)/2 − dz² is 0.00, with z along the axis of Vzz; Pt2's d orbitals hold 9.14 electrons, and dxy + dx²−y² − (dxz + dyz)/2 − dz² is +0.02, with z along the axis of Vzz; Pt3's d orbitals hold 9.11 electrons, and dxy + dx²−y² − (dxz + dyz)/2 − dz² is −0.10, with z along the axis of Vzz. These counts move charge from anions to cations, so they compare only between sites with like neighbours, and to about 0.03 electron. A positive imbalance makes Vzz more positive, but uneven p orbitals, which aren't counted, often outweigh it.", "The gradient at Pd, Pt1, Pt2 and Pt3 is what is left of large parts that cancel. In our repeats of gradients over 0.3 × 10²¹ V/m² that passed our other checks, our DFT code's and VASP's sizes differed by over a quarter at 3 of 36 sites of Pd.", "At Sr, Pd, Sb1 and Sb2, a coarser mesh of k-points may change the gradient by up to a quarter, or by 0.04 × 10²¹ V/m² where it is small.", "We haven't compared a gradient at Pt1, Pt2 and Pt3 with measurement, so the known error doesn't cover it."]}, "run_times": {"this_property": ["Our DFT code, r²SCAN single point with electric field gradients (10 atoms, 1,800 k-points): 3.3 min on 4 vCPUs (Intel Xeon).", "Our DFT code, r²SCAN single point with electric field gradients on a coarser k-mesh as a check (10 atoms, 784 k-points): 3.4 min on 4 vCPUs (Intel Xeon).", "Our DFT code, r²SCAN single point (10 atoms, 384 k-points): 50 s on 4 vCPUs (AMD EPYC).", "Together these used 30 vCPU-minutes."]}}